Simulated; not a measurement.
{"material": "amorphous Sc₀.₇Al₀.₃O₁.₂₉N₀.₁₄ on GaN", "family": "amorphous insulators on GaN and silicon carbide", "design": {"channel": "GaN", "host": "Sc", "guest": "Al", "share": 0.3, "nitrogen": 0.1}, "what": "one periodic stack of amorphous Sc₀.₇Al₀.₃O₁.₂₉N₀.₁₄ and GaN(0001), with two interfaces", "formula": "Al15Ga120Sc35H18N128O72", "method": "Quenched from the melt with the learned potential PET-MAD, and partly relaxed in r²SCAN with the channel's inner planes held. The barriers use this stack's line-up, HSE06 edges for the channel, and dielectric-dependent PBE0 edges for the vibrating glass. The channel is two mirrored halves, whose backs are capped with hydrogen and face each other across a gap.", "check_against_measurements": {"summary": "Barriers for holes were compared with 18 photoemission values from three groups, mostly of simple oxides on GaN. A change of insulator within one group's values was 0.63 eV off, against 1.03 eV for predicting no change, but among the metal oxides alone it was hardly better than predicting no change. Barriers for electrons failed the same check (1.6 eV off, no better than no change), and oxynitrides, the interface's own dipole and the other properties are unchecked.", "properties": {"barrier for holes": {"bar": "missed, with an error in a change of 0.63 eV, where 0.5 was allowed and predicting no change gives 1.03", "least_change_taken_as_resolved": "0.65 eV"}}, "failed": {"barrier for electrons": "an error in a change of 1.63 eV, against a bar of 0.50 and 1.60 for predicting no change"}}, "known_limit": "Against 12 measured cases on GaN and SiC, ten of this method's conduction edges were within about 0.8 eV, as often high as low. MgO's was about 3 eV too low, and that of an oxide of Al and Ti 1.5 eV too high. So a change in the barrier for electrons between insulators was no better than predicting none.", "caveats": ["By our own rule, a cell is partly crystallised if its cations' strongest Bragg peak is over half a perfect crystal's. Glassy ones have 0.15 to 0.4 of it, and some lie between.", "The hybrid's gaps of these glasses can miss those of real films by about 2 eV either way. Silica's is 9.9 eV against a measured 8.9 (Afanas'ev and Stesmans, 2000), and MgO's barriers on GaN are 2.3 eV for holes and 0.1 for electrons, against a measured 1.2 and 2.8 (Supardan and colleagues, 2019)."], "quench_ps": 13.8, "partly_crystallised": false, "strongest_bragg_peak_of_the_cations": 0.372, "barriers_ev": {"electrons": 1.663, "holes": 0.455}, "r2scan_gap_at_one_k_point_ev": 1.817, "largest_force_left_ev_angstrom": 0.062, "structure_from_learned_potential": {"lattice_angstrom": [[9.567, 5.524, 0.0], [-9.567, 5.524, 0.0], [0.0, 0.0, 46.437]], "sites_fractional": [["Ga", 0.0049, 0.5016, 0.6046], ["Ga", 0.1673, 0.8347, 0.6056], ["Ga", 0.0015, 0.9985, 0.6053], ["Ga", 0.1718, 0.3332, 0.603], ["Ga", 0.3393, 0.6706, 0.6041], ["Ga", 0.3385, 0.1643, 0.6076], ["Ga", 0.5034, 0.4999, 0.6046], ["Ga", 0.6699, 0.8353, 0.6005], ["Ga", 0.5007, 0.0016, 0.6038], ["Ga", 0.6697, 0.3361, 0.6044], ["Ga", 0.8371, 0.6678, 0.6011], ["Ga", 0.836, 0.1687, 0.6046], ["N", 0.171, 0.6693, 0.5913], ["N", 0.3344, 0.9987, 0.5907], ["N", 0.1711, 0.1649, 0.5913], ["N", 0.3374, 0.5028, 0.5906], ["N", 0.5024, 0.8367, 0.5898], ["N", 0.5011, 0.3312, 0.5907], ["N", 0.6668, 0.666, 0.5891], ["N", 0.8378, 0.004, 0.5899], ["N", 0.6685, 0.1675, 0.591], ["N", 0.8384, 0.5001, 0.59], ["N", 0.0036, 0.8355, 0.5894], ["N", 0.0041, 0.335, 0.5904], ["Ga", 0.1671, 0.6675, 0.5488], ["Ga", 0.333, 0.0001, 0.5488], ["Ga", 0.1677, 0.1658, 0.549], ["Ga", 0.3342, 0.5005, 0.5484], ["Ga", 0.4997, 0.8338, 0.5478], ["Ga", 0.4995, 0.3323, 0.5489], ["Ga", 0.666, 0.6657, 0.5475], ["Ga", 0.8352, 0.0015, 0.5481], ["Ga", 0.667, 0.1668, 0.5486], ["Ga", 0.834, 0.4995, 0.5481], ["Ga", 0.0013, 0.8344, 0.548], ["Ga", 0.0006, 0.3337, 0.5484], ["N", 0.0, 0.5, 0.5345], ["N", 0.1667, 0.8333, 0.5345], ["N", 0.0, 0.0, 0.5345], ["N", 0.1667, 0.3333, 0.5345], ["N", 0.3333, 0.6667, 0.5345], ["N", 0.3333, 0.1667, 0.5345], ["N", 0.5, 0.5, 0.5345], ["N", 0.6667, 0.8333, 0.5345], ["N", 0.5, 0.0, 0.5345], ["N", 0.6667, 0.3333, 0.5345], ["N", 0.8333, 0.6667, 0.5345], ["N", 0.8333, 0.1667, 0.5345], ["Ga", 0.0, 0.5, 0.4923], ["Ga", 0.1667, 0.8333, 0.4923], ["Ga", 0.0, 0.0, 0.4923], ["Ga", 0.1667, 0.3333, 0.4923], ["Ga", 0.3333, 0.6667, 0.4923], ["Ga", 0.3333, 0.1667, 0.4923], ["Ga", 0.5, 0.5, 0.4923], ["Ga", 0.6667, 0.8333, 0.4923], ["Ga", 0.5, 0.0, 0.4923], ["Ga", 0.6667, 0.3333, 0.4923], ["Ga", 0.8333, 0.6667, 0.4923], ["Ga", 0.8333, 0.1667, 0.4923], ["N", 0.1667, 0.6667, 0.4786], ["N", 0.3333, 1.0, 0.4786], ["N", 0.1667, 0.1667, 0.4786], ["N", 0.3333, 0.5, 0.4786], ["N", 0.5, 0.8333, 0.4786], ["N", 0.5, 0.3333, 0.4786], ["N", 0.6667, 0.6667, 0.4786], ["N", 0.8333, 1.0, 0.4786], ["N", 0.6667, 0.1667, 0.4786], ["N", 0.8333, 0.5, 0.4786], ["N", 0.0, 0.8333, 0.4786], ["N", 1.0, 0.3333, 0.4786], ["Ga", 0.1667, 0.6667, 0.4364], ["Ga", 0.3333, 1.0, 0.4364], ["Ga", 0.1667, 0.1667, 0.4364], ["Ga", 0.3333, 0.5, 0.4364], ["Ga", 0.5, 0.8333, 0.4364], ["Ga", 0.5, 0.3333, 0.4364], ["Ga", 0.6667, 0.6667, 0.4364], ["Ga", 0.8333, 1.0, 0.4364], ["Ga", 0.6667, 0.1667, 0.4364], ["Ga", 0.8333, 0.5, 0.4364], ["Ga", 0.0, 0.8333, 0.4364], ["Ga", 1.0, 0.3333, 0.4364], ["N", 0.0, 0.5, 0.4226], ["N", 0.1667, 0.8333, 0.4226], ["N", 0.0, 0.0, 0.4226], ["N", 0.1667, 0.3333, 0.4226], ["N", 0.3333, 0.6667, 0.4226], ["N", 0.3333, 0.1667, 0.4226], ["N", 0.5, 0.5, 0.4226], ["N", 0.6667, 0.8333, 0.4226], ["N", 0.5, 0.0, 0.4226], ["N", 0.6667, 0.3333, 0.4226], ["N", 0.8333, 0.6667, 0.4226], ["N", 0.8333, 0.1667, 0.4226], ["Ga", 0.0, 0.5, 0.3805], ["Ga", 0.1667, 0.8333, 0.3805], ["Ga", 0.0, 0.0, 0.3805], ["Ga", 0.1667, 0.3333, 0.3805], ["Ga", 0.3333, 0.6667, 0.3805], ["Ga", 0.3333, 0.1667, 0.3805], ["Ga", 0.5, 0.5, 0.3805], ["Ga", 0.6667, 0.8333, 0.3805], ["Ga", 0.5, 0.0, 0.3805], ["Ga", 0.6667, 0.3333, 0.3805], ["Ga", 0.8333, 0.6667, 0.3805], ["Ga", 0.8333, 0.1667, 0.3805], ["N", 0.1667, 0.6667, 0.3667], ["N", 0.3333, 1.0, 0.3667], ["N", 0.1667, 0.1667, 0.3667], ["N", 0.3333, 0.5, 0.3667], ["N", 0.5, 0.8333, 0.3667], ["N", 0.5, 0.3333, 0.3667], ["N", 0.6667, 0.6667, 0.3667], ["N", 0.8333, 1.0, 0.3667], ["N", 0.6667, 0.1667, 0.3667], ["N", 0.8333, 0.5, 0.3667], ["N", 0.0, 0.8333, 0.3667], ["N", 1.0, 0.3333, 0.3667], ["H", 0.3333, 1.0, 0.3447], ["H", 0.1667, 0.1667, 0.3447], ["H", 0.3333, 0.5, 0.3447], ["H", 0.5, 0.8333, 0.3447], ["H", 0.6667, 0.6667, 0.3447], ["H", 0.6667, 0.1667, 0.3447], ["H", 0.8333, 0.5, 0.3447], ["H", 0.0, 0.8333, 0.3447], ["H", 1.0, 0.3333, 0.3447], ["Ga", 0.0012, 0.4989, 0.0009], ["Ga", 0.1692, 0.8326, 0.0008], ["Ga", 0.9974, 0.0022, 0.9992], ["Ga", 0.171, 0.3317, 0.9985], ["Ga", 0.3314, 0.6611, 0.0006], ["Ga", 0.3352, 0.1664, 0.9988], ["Ga", 0.4977, 0.4968, 0.9982], ["Ga", 0.6615, 0.8288, 0.0008], ["Ga", 0.4986, 0.9975, 0.0004], ["Ga", 0.6695, 0.3329, 0.9962], ["Ga", 0.8306, 0.6619, 0.0018], ["Ga", 0.8313, 0.1654, 0.0078], ["N", 0.1676, 0.6646, 0.0149], ["N", 0.3334, 0.0009, 0.014], ["N", 0.1659, 0.163, 0.0131], ["N", 0.3335, 0.4963, 0.014], ["N", 0.4972, 0.8305, 0.0141], ["N", 0.5022, 0.3335, 0.0126], ["N", 0.6637, 0.6625, 0.0138], ["N", 0.8294, 0.9963, 0.0143], ["N", 0.6648, 0.166, 0.014], ["N", 0.8333, 0.4967, 0.0139], ["N", 0.9987, 0.8346, 0.0127], ["N", 0.0019, 0.3308, 0.0138], ["Ga", 0.1674, 0.6667, 0.0563], ["Ga", 0.3332, 0.0007, 0.0559], ["Ga", 0.1673, 0.1663, 0.0554], ["Ga", 0.3341, 0.4995, 0.0558], ["Ga", 0.4993, 0.8329, 0.056], ["Ga", 0.5006, 0.3338, 0.0548], ["Ga", 0.6653, 0.6649, 0.0559], ["Ga", 0.833, 0.9977, 0.057], ["Ga", 0.6644, 0.1672, 0.0565], ["Ga", 0.8327, 0.4987, 0.0558], ["Ga", 0.0003, 0.8338, 0.0556], ["Ga", 0.0025, 0.335, 0.0566], ["N", 0.0, 0.5, 0.0697], ["N", 0.1667, 0.8333, 0.0697], ["N", 0.0, 0.0, 0.0697], ["N", 0.1667, 0.3333, 0.0697], ["N", 0.3333, 0.6667, 0.0697], ["N", 0.3333, 0.1667, 0.0697], ["N", 0.5, 0.5, 0.0697], ["N", 0.6667, 0.8333, 0.0697], ["N", 0.5, 0.0, 0.0697], ["N", 0.6667, 0.3333, 0.0697], ["N", 0.8333, 0.6667, 0.0697], ["N", 0.8333, 0.1667, 0.0697], ["Ga", 0.0, 0.5, 0.1119], ["Ga", 0.1667, 0.8333, 0.1119], ["Ga", 0.0, 0.0, 0.1119], ["Ga", 0.1667, 0.3333, 0.1119], ["Ga", 0.3333, 0.6667, 0.1119], ["Ga", 0.3333, 0.1667, 0.1119], ["Ga", 0.5, 0.5, 0.1119], ["Ga", 0.6667, 0.8333, 0.1119], ["Ga", 0.5, 0.0, 0.1119], ["Ga", 0.6667, 0.3333, 0.1119], ["Ga", 0.8333, 0.6667, 0.1119], ["Ga", 0.8333, 0.1667, 0.1119], ["N", 0.1667, 0.6667, 0.1256], ["N", 0.3333, 1.0, 0.1256], ["N", 0.1667, 0.1667, 0.1256], ["N", 0.3333, 0.5, 0.1256], ["N", 0.5, 0.8333, 0.1256], ["N", 0.5, 0.3333, 0.1256], ["N", 0.6667, 0.6667, 0.1256], ["N", 0.8333, 1.0, 0.1256], ["N", 0.6667, 0.1667, 0.1256], ["N", 0.8333, 0.5, 0.1256], ["N", 0.0, 0.8333, 0.1256], ["N", 1.0, 0.3333, 0.1256], ["Ga", 0.1667, 0.6667, 0.1678], ["Ga", 0.3333, 1.0, 0.1678], ["Ga", 0.1667, 0.1667, 0.1678], ["Ga", 0.3333, 0.5, 0.1678], ["Ga", 0.5, 0.8333, 0.1678], ["Ga", 0.5, 0.3333, 0.1678], ["Ga", 0.6667, 0.6667, 0.1678], ["Ga", 0.8333, 1.0, 0.1678], ["Ga", 0.6667, 0.1667, 0.1678], ["Ga", 0.8333, 0.5, 0.1678], ["Ga", 0.0, 0.8333, 0.1678], ["Ga", 1.0, 0.3333, 0.1678], ["N", 0.0, 0.5, 0.1816], ["N", 0.1667, 0.8333, 0.1816], ["N", 0.0, 0.0, 0.1816], ["N", 0.1667, 0.3333, 0.1816], ["N", 0.3333, 0.6667, 0.1816], ["N", 0.3333, 0.1667, 0.1816], ["N", 0.5, 0.5, 0.1816], ["N", 0.6667, 0.8333, 0.1816], ["N", 0.5, 0.0, 0.1816], ["N", 0.6667, 0.3333, 0.1816], ["N", 0.8333, 0.6667, 0.1816], ["N", 0.8333, 0.1667, 0.1816], ["Ga", 0.0, 0.5, 0.2237], ["Ga", 0.1667, 0.8333, 0.2237], ["Ga", 0.0, 0.0, 0.2237], ["Ga", 0.1667, 0.3333, 0.2237], ["Ga", 0.3333, 0.6667, 0.2237], ["Ga", 0.3333, 0.1667, 0.2237], ["Ga", 0.5, 0.5, 0.2237], ["Ga", 0.6667, 0.8333, 0.2237], ["Ga", 0.5, 0.0, 0.2237], ["Ga", 0.6667, 0.3333, 0.2237], ["Ga", 0.8333, 0.6667, 0.2237], ["Ga", 0.8333, 0.1667, 0.2237], ["N", 0.1667, 0.6667, 0.2375], ["N", 0.3333, 1.0, 0.2375], ["N", 0.1667, 0.1667, 0.2375], ["N", 0.3333, 0.5, 0.2375], ["N", 0.5, 0.8333, 0.2375], ["N", 0.5, 0.3333, 0.2375], ["N", 0.6667, 0.6667, 0.2375], ["N", 0.8333, 1.0, 0.2375], ["N", 0.6667, 0.1667, 0.2375], ["N", 0.8333, 0.5, 0.2375], ["N", 0.0, 0.8333, 0.2375], ["N", 1.0, 0.3333, 0.2375], ["H", 0.3333, 1.0, 0.2595], ["H", 0.1667, 0.1667, 0.2595], ["H", 0.3333, 0.5, 0.2595], ["H", 0.5, 0.8333, 0.2595], ["H", 0.6667, 0.6667, 0.2595], ["H", 0.6667, 0.1667, 0.2595], ["H", 0.8333, 0.5, 0.2595], ["H", 0.0, 0.8333, 0.2595], ["H", 1.0, 0.3333, 0.2595], ["O", 0.1743, 0.3243, 0.751], ["Al", 0.7703, 0.0811, 0.7847], ["Sc", 0.686, 0.5147, 0.6672], ["O", 0.6207, 0.57, 0.791], ["O", 0.4428, 0.9027, 0.8573], ["O", 0.117, 0.8503, 0.8633], ["O", 0.6701, 0.84, 0.641], ["O", 0.2329, 0.0131, 0.8083], ["O", 0.1828, 0.3356, 0.6435], ["O", 0.2418, 0.4552, 0.8967], ["O", 0.0963, 0.1231, 0.8526], ["O", 0.3659, 0.9818, 0.9104], ["O", 0.4183, 0.1635, 0.8609], ["O", 0.9014, 0.2554, 0.8642], ["N", 0.1201, 0.7248, 0.7986], ["O", 0.6687, 0.6763, 0.7389], ["N", 0.8636, 0.5125, 0.9059], ["O", 0.9558, 0.0165, 0.9593], ["Al", 0.5157, 0.6756, 0.9412], ["O", 0.508, 0.4832, 0.6438], ["Sc", 0.0429, 0.6574, 0.8798], ["O", 0.3709, 0.0669, 0.7024], ["O", 0.3347, 0.4946, 0.6935], ["Sc", 0.5767, 0.7363, 0.7696], ["Sc", 0.4587, 0.5359, 0.8223], ["O", 0.474, 0.2582, 0.8037], ["Al", 0.5225, 0.8426, 0.6572], ["Sc", 0.2938, 0.7413, 0.7724], ["Al", 0.517, 0.8484, 0.8273], ["O", 0.1627, 0.6182, 0.6967], ["O", 0.0812, 0.8655, 0.6958], ["O", 0.1506, 0.8394, 0.6452], ["Sc", 0.0716, 0.1631, 0.7255], ["Sc", 0.2979, 0.1899, 0.8297], ["Al", 0.039, 0.1757, 0.9396], ["O", 0.6773, 0.9417, 0.7588], ["Sc", 0.5538, 0.2554, 0.7187], ["Sc", 0.062, 0.8609, 0.7802], ["O", 0.9971, 0.4098, 0.8157], ["O", 0.5101, 0.3425, 0.9091], ["O", 0.4574, 0.7527, 0.9143], ["Sc", 0.0074, 0.6653, 0.9406], ["O", 0.1769, 0.8134, 0.9619], ["N", 0.5757, 0.484, 0.8518], ["O", 0.6153, 0.1809, 0.8953], ["Sc", 0.2079, 0.5023, 0.7285], ["O", 0.6899, 0.3508, 0.6439], ["O", 0.9181, 0.8595, 0.8044], ["Sc", 0.3378, 0.6625, 0.8802], ["O", 0.6568, 0.6703, 0.9158], ["O", 0.826, 0.6778, 0.6403], ["O", 0.4914, 0.5051, 0.9565], ["O", 0.5227, 0.3876, 0.6948], ["Sc", 0.8299, 0.8186, 0.9392], ["O", 0.3663, 0.6882, 0.6446], ["Al", 0.8146, 0.8229, 0.6544], ["O", 0.2713, 0.3631, 0.8176], ["O", 0.8739, 0.0184, 0.7111], ["Sc", 0.6864, 0.4858, 0.9325], ["O", 0.0233, 0.5081, 0.6451], ["Sc", 0.3372, 0.3187, 0.9337], ["Sc", 0.8358, 0.3383, 0.6691], ["Al", 0.835, 0.2958, 0.8326], ["O", 0.4176, 0.9059, 0.8028], ["O", 0.1286, 0.1539, 0.9097], ["O", 0.7255, 0.3521, 0.8498], ["Sc", 0.0839, 0.2703, 0.8792], ["Sc", 0.109, 0.337, 0.7908], ["O", 0.5637, 0.8562, 0.694], ["Sc", 0.6509, 0.4244, 0.8159], ["O", 0.8232, 0.4715, 0.7884], ["O", 0.1663, 0.1547, 0.6888], ["O", 0.1855, 0.6517, 0.8552], ["O", 0.0953, 0.0032, 0.7422], ["Al", 0.4652, 0.0977, 0.6678], ["O", 0.7238, 0.2017, 0.8022], ["Al", 0.0089, 0.5427, 0.7925], ["Sc", 0.0498, 0.9601, 0.8837], ["Sc", 0.2365, 0.8375, 0.8318], ["O", 0.6581, 0.8084, 0.9614], ["O", 0.8545, 0.1906, 0.6443], ["O", 0.3504, 0.1818, 0.9586], ["Sc", 0.7065, 0.0411, 0.7211], ["O", 0.969, 0.2678, 0.9196], ["Sc", 0.3429, 0.8316, 0.9374], ["Al", 0.7359, 0.5783, 0.7596], ["O", 0.8481, 0.8712, 0.8683], ["Al", 0.4594, 0.0426, 0.8785], ["O", 0.6953, 0.9457, 0.8164], ["O", 0.9841, 0.8185, 0.9164], ["Al", 0.215, 0.9626, 0.7227], ["N", 0.6711, 0.3269, 0.9563], ["O", 0.0308, 0.3209, 0.694], ["O", 0.5002, 0.9852, 0.6453], ["Sc", 0.1999, 0.5139, 0.6656], ["O", 0.5596, 0.151, 0.7541], ["N", 0.4039, 0.6677, 0.7433], ["Sc", 0.1553, 0.4829, 0.937], ["O", 0.2695, 0.9061, 0.7535], ["O", 0.4363, 0.6918, 0.8028], ["Al", 0.1504, 0.9942, 0.6628], ["Al", 0.5705, 0.3294, 0.8728], ["O", 0.3425, 0.649, 0.9604], ["O", 0.6403, 0.179, 0.6904], ["Sc", 0.415, 0.0668, 0.784], ["Sc", 0.3541, 0.3304, 0.6695], ["O", 0.0205, 0.508, 0.9617], ["Sc", 0.0094, 0.1759, 0.6646], ["O", 0.9469, 0.1417, 0.7968], ["N", 0.9849, 0.9825, 0.6466], ["O", 0.1673, 0.6651, 0.9135], ["Sc", 0.8972, 0.9831, 0.828], ["O", 0.8522, 0.5143, 0.6869], ["O", 0.8317, 0.6604, 0.9611], ["O", 0.749, 0.7299, 0.6871], ["O", 0.6873, 0.4106, 0.7449], ["O", 0.1226, 0.5248, 0.767], ["Sc", 0.822, 0.3094, 0.9002], ["Sc", 0.668, 0.6847, 0.8727], ["Sc", 0.5058, 0.1584, 0.937], ["Sc", 0.8815, 0.8281, 0.7207], ["N", 0.3386, 0.1407, 0.6485], ["O", 0.5092, 0.7002, 0.854], ["O", 0.8187, 0.2097, 0.7512], ["O", 0.9095, 0.7167, 0.7519], ["Sc", 0.0414, 0.6717, 0.6749], ["Al", 0.7318, 0.2958, 0.7666], ["O", 0.4908, 0.9953, 0.9611], ["Sc", 0.52, 0.6606, 0.7084], ["N", 0.178, 0.3271, 0.9582]]}, "structure_after_r2scan": {"lattice_angstrom": [[9.567, 5.524, 0.0], [-9.567, 5.524, 0.0], [0.0, 0.0, 46.437]], "sites_fractional": [["Ga", 0.0031, 0.5019, 0.6047], ["Ga", 0.1657, 0.835, 0.6058], ["Ga", 0.9993, 0.9983, 0.6055], ["Ga", 0.1699, 0.3335, 0.6031], ["Ga", 0.338, 0.6705, 0.6042], ["Ga", 0.3366, 0.1643, 0.6078], ["Ga", 0.5014, 0.4992, 0.6046], ["Ga", 0.668, 0.8352, 0.6007], ["Ga", 0.499, 0.0017, 0.604], ["Ga", 0.6684, 0.3362, 0.6046], ["Ga", 0.8356, 0.6678, 0.6014], ["Ga", 0.8341, 0.1688, 0.6043], ["N", 0.1699, 0.6697, 0.5914], ["N", 0.333, 0.9987, 0.5908], ["N", 0.1693, 0.1652, 0.5914], ["N", 0.3358, 0.5028, 0.5906], ["N", 0.5011, 0.8368, 0.5899], ["N", 0.4998, 0.3312, 0.5908], ["N", 0.6655, 0.6661, 0.5893], ["N", 0.8359, 0.0037, 0.5899], ["N", 0.6666, 0.1675, 0.591], ["N", 0.8369, 0.5004, 0.5901], ["N", 0.0023, 0.8354, 0.5895], ["N", 0.0027, 0.3354, 0.5904], ["Ga", 0.1669, 0.6676, 0.549], ["Ga", 0.3328, 0.0002, 0.5489], ["Ga", 0.1675, 0.1658, 0.5492], ["Ga", 0.334, 0.5005, 0.5485], ["Ga", 0.4995, 0.834, 0.5479], ["Ga", 0.4993, 0.3322, 0.549], ["Ga", 0.6659, 0.6657, 0.5477], ["Ga", 0.835, 0.0014, 0.5482], ["Ga", 0.6666, 0.1668, 0.5487], ["Ga", 0.8338, 0.4996, 0.5482], ["Ga", 0.0011, 0.8344, 0.5482], ["Ga", 0.0005, 0.3339, 0.5485], ["N", 0.0, 0.5, 0.5345], ["N", 0.1667, 0.8333, 0.5345], ["N", 0.0, 0.0, 0.5345], ["N", 0.1667, 0.3333, 0.5345], ["N", 0.3333, 0.6667, 0.5345], ["N", 0.3333, 0.1667, 0.5345], ["N", 0.5, 0.5, 0.5345], ["N", 0.6667, 0.8333, 0.5345], ["N", 0.5, 0.0, 0.5345], ["N", 0.6667, 0.3333, 0.5345], ["N", 0.8333, 0.6667, 0.5345], ["N", 0.8333, 0.1667, 0.5345], ["Ga", 0.0, 0.5, 0.4923], ["Ga", 0.1667, 0.8333, 0.4923], ["Ga", 0.0, 0.0, 0.4923], ["Ga", 0.1667, 0.3333, 0.4923], ["Ga", 0.3333, 0.6667, 0.4923], ["Ga", 0.3333, 0.1667, 0.4923], ["Ga", 0.5, 0.5, 0.4923], ["Ga", 0.6667, 0.8333, 0.4923], ["Ga", 0.5, 0.0, 0.4923], ["Ga", 0.6667, 0.3333, 0.4923], ["Ga", 0.8333, 0.6667, 0.4923], ["Ga", 0.8333, 0.1667, 0.4923], ["N", 0.1667, 0.6667, 0.4786], ["N", 0.3333, 1.0, 0.4786], ["N", 0.1667, 0.1667, 0.4786], ["N", 0.3333, 0.5, 0.4786], ["N", 0.5, 0.8333, 0.4786], ["N", 0.5, 0.3333, 0.4786], ["N", 0.6667, 0.6667, 0.4786], ["N", 0.8333, 1.0, 0.4786], ["N", 0.6667, 0.1667, 0.4786], ["N", 0.8333, 0.5, 0.4786], ["N", 0.0, 0.8333, 0.4786], ["N", 1.0, 0.3333, 0.4786], ["Ga", 0.1667, 0.6667, 0.4364], ["Ga", 0.3333, 1.0, 0.4364], ["Ga", 0.1667, 0.1667, 0.4364], ["Ga", 0.3333, 0.5, 0.4364], ["Ga", 0.5, 0.8333, 0.4364], ["Ga", 0.5, 0.3333, 0.4364], ["Ga", 0.6667, 0.6667, 0.4364], ["Ga", 0.8333, 1.0, 0.4364], ["Ga", 0.6667, 0.1667, 0.4364], ["Ga", 0.8333, 0.5, 0.4364], ["Ga", 0.0, 0.8333, 0.4364], ["Ga", 1.0, 0.3333, 0.4364], ["N", 0.0, 0.5, 0.4226], ["N", 0.1667, 0.8333, 0.4226], ["N", 0.0, 0.0, 0.4226], ["N", 0.1667, 0.3333, 0.4226], ["N", 0.3333, 0.6667, 0.4226], ["N", 0.3333, 0.1667, 0.4226], ["N", 0.5, 0.5, 0.4226], ["N", 0.6667, 0.8333, 0.4226], ["N", 0.5, 0.0, 0.4226], ["N", 0.6667, 0.3333, 0.4226], ["N", 0.8333, 0.6667, 0.4226], ["N", 0.8333, 0.1667, 0.4226], ["Ga", 0.0, 0.5, 0.3805], ["Ga", 0.1667, 0.8333, 0.3805], ["Ga", 0.0, 0.0, 0.3805], ["Ga", 0.1667, 0.3333, 0.3805], ["Ga", 0.3333, 0.6667, 0.3805], ["Ga", 0.3333, 0.1667, 0.3805], ["Ga", 0.5, 0.5, 0.3805], ["Ga", 0.6667, 0.8333, 0.3805], ["Ga", 0.5, 0.0, 0.3805], ["Ga", 0.6667, 0.3333, 0.3805], ["Ga", 0.8333, 0.6667, 0.3805], ["Ga", 0.8333, 0.1667, 0.3805], ["N", 0.1667, 0.6667, 0.3667], ["N", 0.3333, 1.0, 0.3667], ["N", 0.1667, 0.1667, 0.3667], ["N", 0.3333, 0.5, 0.3667], ["N", 0.5, 0.8333, 0.3667], ["N", 0.5, 0.3333, 0.3667], ["N", 0.6667, 0.6667, 0.3667], ["N", 0.8333, 1.0, 0.3667], ["N", 0.6667, 0.1667, 0.3667], ["N", 0.8333, 0.5, 0.3667], ["N", 0.0, 0.8333, 0.3667], ["N", 1.0, 0.3333, 0.3667], ["H", 0.3333, 1.0, 0.3447], ["H", 0.1667, 0.1667, 0.3447], ["H", 0.3333, 0.5, 0.3447], ["H", 0.5, 0.8333, 0.3447], ["H", 0.6667, 0.6667, 0.3447], ["H", 0.6667, 0.1667, 0.3447], ["H", 0.8333, 0.5, 0.3447], ["H", 0.0, 0.8333, 0.3447], ["H", 1.0, 0.3333, 0.3447], ["Ga", 0.0002, 0.5002, 0.0009], ["Ga", 0.1685, 0.8339, 0.0008], ["Ga", 0.9964, 0.0036, 0.9988], ["Ga", 0.1704, 0.3334, 0.9984], ["Ga", 0.3302, 0.6623, 0.0004], ["Ga", 0.3342, 0.1676, 0.9987], ["Ga", 0.4963, 0.498, 0.9981], ["Ga", 0.6606, 0.83, 0.0006], ["Ga", 0.4979, 0.9986, 0.0002], ["Ga", 0.6681, 0.334, 0.9959], ["Ga", 0.8295, 0.6635, 0.0016], ["Ga", 0.8308, 0.1665, 0.0074], ["N", 0.1668, 0.6658, 0.0149], ["N", 0.3331, 0.0024, 0.014], ["N", 0.165, 0.1641, 0.013], ["N", 0.3329, 0.4978, 0.0141], ["N", 0.4964, 0.8317, 0.0141], ["N", 0.501, 0.3348, 0.0126], ["N", 0.6627, 0.6635, 0.0138], ["N", 0.8288, 0.9972, 0.0143], ["N", 0.6643, 0.1669, 0.0139], ["N", 0.8326, 0.4983, 0.0138], ["N", 0.998, 0.8362, 0.0126], ["N", 0.0012, 0.3322, 0.0138], ["Ga", 0.1674, 0.6668, 0.0562], ["Ga", 0.3332, 0.0009, 0.0557], ["Ga", 0.1671, 0.1665, 0.0552], ["Ga", 0.334, 0.4998, 0.0557], ["Ga", 0.4991, 0.833, 0.0559], ["Ga", 0.5004, 0.3341, 0.0547], ["Ga", 0.6652, 0.665, 0.0558], ["Ga", 0.8329, 0.9979, 0.0567], ["Ga", 0.6643, 0.1673, 0.0563], ["Ga", 0.8325, 0.499, 0.0556], ["Ga", 0.0001, 0.8341, 0.0554], ["Ga", 0.0025, 0.3351, 0.0564], ["N", 0.0, 0.5, 0.0697], ["N", 0.1667, 0.8333, 0.0697], ["N", 0.0, 0.0, 0.0697], ["N", 0.1667, 0.3333, 0.0697], ["N", 0.3333, 0.6667, 0.0697], ["N", 0.3333, 0.1667, 0.0697], ["N", 0.5, 0.5, 0.0697], ["N", 0.6667, 0.8333, 0.0697], ["N", 0.5, 0.0, 0.0697], ["N", 0.6667, 0.3333, 0.0697], ["N", 0.8333, 0.6667, 0.0697], ["N", 0.8333, 0.1667, 0.0697], ["Ga", 0.0, 0.5, 0.1119], ["Ga", 0.1667, 0.8333, 0.1119], ["Ga", 0.0, 0.0, 0.1119], ["Ga", 0.1667, 0.3333, 0.1119], ["Ga", 0.3333, 0.6667, 0.1119], ["Ga", 0.3333, 0.1667, 0.1119], ["Ga", 0.5, 0.5, 0.1119], ["Ga", 0.6667, 0.8333, 0.1119], ["Ga", 0.5, 0.0, 0.1119], ["Ga", 0.6667, 0.3333, 0.1119], ["Ga", 0.8333, 0.6667, 0.1119], ["Ga", 0.8333, 0.1667, 0.1119], ["N", 0.1667, 0.6667, 0.1256], ["N", 0.3333, 1.0, 0.1256], ["N", 0.1667, 0.1667, 0.1256], ["N", 0.3333, 0.5, 0.1256], ["N", 0.5, 0.8333, 0.1256], ["N", 0.5, 0.3333, 0.1256], ["N", 0.6667, 0.6667, 0.1256], ["N", 0.8333, 1.0, 0.1256], ["N", 0.6667, 0.1667, 0.1256], ["N", 0.8333, 0.5, 0.1256], ["N", 0.0, 0.8333, 0.1256], ["N", 1.0, 0.3333, 0.1256], ["Ga", 0.1667, 0.6667, 0.1678], ["Ga", 0.3333, 1.0, 0.1678], ["Ga", 0.1667, 0.1667, 0.1678], ["Ga", 0.3333, 0.5, 0.1678], ["Ga", 0.5, 0.8333, 0.1678], ["Ga", 0.5, 0.3333, 0.1678], ["Ga", 0.6667, 0.6667, 0.1678], ["Ga", 0.8333, 1.0, 0.1678], ["Ga", 0.6667, 0.1667, 0.1678], ["Ga", 0.8333, 0.5, 0.1678], ["Ga", 0.0, 0.8333, 0.1678], ["Ga", 1.0, 0.3333, 0.1678], ["N", 0.0, 0.5, 0.1816], ["N", 0.1667, 0.8333, 0.1816], ["N", 0.0, 0.0, 0.1816], ["N", 0.1667, 0.3333, 0.1816], ["N", 0.3333, 0.6667, 0.1816], ["N", 0.3333, 0.1667, 0.1816], ["N", 0.5, 0.5, 0.1816], ["N", 0.6667, 0.8333, 0.1816], ["N", 0.5, 0.0, 0.1816], ["N", 0.6667, 0.3333, 0.1816], ["N", 0.8333, 0.6667, 0.1816], ["N", 0.8333, 0.1667, 0.1816], ["Ga", 0.0, 0.5, 0.2237], ["Ga", 0.1667, 0.8333, 0.2237], ["Ga", 0.0, 0.0, 0.2237], ["Ga", 0.1667, 0.3333, 0.2237], ["Ga", 0.3333, 0.6667, 0.2237], ["Ga", 0.3333, 0.1667, 0.2237], ["Ga", 0.5, 0.5, 0.2237], ["Ga", 0.6667, 0.8333, 0.2237], ["Ga", 0.5, 0.0, 0.2237], ["Ga", 0.6667, 0.3333, 0.2237], ["Ga", 0.8333, 0.6667, 0.2237], ["Ga", 0.8333, 0.1667, 0.2237], ["N", 0.1667, 0.6667, 0.2375], ["N", 0.3333, 1.0, 0.2375], ["N", 0.1667, 0.1667, 0.2375], ["N", 0.3333, 0.5, 0.2375], ["N", 0.5, 0.8333, 0.2375], ["N", 0.5, 0.3333, 0.2375], ["N", 0.6667, 0.6667, 0.2375], ["N", 0.8333, 1.0, 0.2375], ["N", 0.6667, 0.1667, 0.2375], ["N", 0.8333, 0.5, 0.2375], ["N", 0.0, 0.8333, 0.2375], ["N", 1.0, 0.3333, 0.2375], ["H", 0.3333, 1.0, 0.2595], ["H", 0.1667, 0.1667, 0.2595], ["H", 0.3333, 0.5, 0.2595], ["H", 0.5, 0.8333, 0.2595], ["H", 0.6667, 0.6667, 0.2595], ["H", 0.6667, 0.1667, 0.2595], ["H", 0.8333, 0.5, 0.2595], ["H", 0.0, 0.8333, 0.2595], ["H", 1.0, 0.3333, 0.2595], ["O", 0.1571, 0.3244, 0.7512], ["Al", 0.7574, 0.0853, 0.7853], ["Sc", 0.6808, 0.5139, 0.6673], ["O", 0.6078, 0.5721, 0.7913], ["O", 0.4307, 0.9045, 0.8578], ["O", 0.105, 0.8568, 0.8631], ["O", 0.666, 0.84, 0.6412], ["O", 0.2212, 0.0171, 0.8087], ["O", 0.1777, 0.3369, 0.6436], ["O", 0.2314, 0.4591, 0.8961], ["O", 0.0822, 0.1251, 0.853], ["O", 0.3591, 0.983, 0.9108], ["O", 0.4082, 0.1672, 0.8616], ["O", 0.8914, 0.2596, 0.8645], ["N", 0.1092, 0.729, 0.7992], ["O", 0.6615, 0.6804, 0.7395], ["N", 0.8579, 0.5149, 0.9063], ["O", 0.9526, 0.0183, 0.9591], ["Al", 0.5113, 0.6768, 0.9413], ["O", 0.5021, 0.4821, 0.6437], ["Sc", 0.0333, 0.6671, 0.8807], ["O", 0.3613, 0.0654, 0.7026], ["O", 0.3244, 0.4933, 0.6943], ["Sc", 0.5675, 0.7384, 0.7702], ["Sc", 0.4454, 0.5389, 0.8223], ["O", 0.4597, 0.263, 0.8041], ["Al", 0.5188, 0.8429, 0.6576], ["Sc", 0.2846, 0.7441, 0.7731], ["Al", 0.5044, 0.8517, 0.8275], ["O", 0.1552, 0.619, 0.6967], ["O", 0.074, 0.8662, 0.696], ["O", 0.1468, 0.8407, 0.6453], ["Sc", 0.0635, 0.1617, 0.7259], ["Sc", 0.2856, 0.1935, 0.8301], ["Al", 0.0351, 0.1782, 0.9395], ["O", 0.6661, 0.9444, 0.7596], ["Sc", 0.5445, 0.2567, 0.7187], ["Sc", 0.0505, 0.8653, 0.7808], ["O", 0.9824, 0.414, 0.8158], ["O", 0.5056, 0.3462, 0.9094], ["O", 0.4525, 0.7517, 0.9142], ["Sc", 0.0045, 0.668, 0.9409], ["O", 0.1746, 0.8158, 0.9621], ["N", 0.5629, 0.4884, 0.8523], ["O", 0.6077, 0.1813, 0.8957], ["Sc", 0.1971, 0.5049, 0.729], ["O", 0.687, 0.3518, 0.6441], ["O", 0.9067, 0.8654, 0.8051], ["Sc", 0.3238, 0.6667, 0.8804], ["O", 0.6509, 0.6703, 0.9163], ["O", 0.8226, 0.6781, 0.6405], ["O", 0.4869, 0.5063, 0.9568], ["O", 0.516, 0.3896, 0.6949], ["Sc", 0.8251, 0.82, 0.9384], ["O", 0.3635, 0.6883, 0.6447], ["Al", 0.8103, 0.8227, 0.6548], ["O", 0.2578, 0.3659, 0.8183], ["O", 0.8656, 0.0185, 0.7122], ["Sc", 0.6835, 0.489, 0.9323], ["O", 0.0194, 0.5108, 0.645], ["Sc", 0.3333, 0.3191, 0.9338], ["Sc", 0.8338, 0.3384, 0.6699], ["Al", 0.8226, 0.2999, 0.8332], ["O", 0.406, 0.9102, 0.8035], ["O", 0.1252, 0.1585, 0.9097], ["O", 0.7123, 0.3556, 0.8501], ["Sc", 0.0745, 0.274, 0.8791], ["Sc", 0.0952, 0.3411, 0.7912], ["O", 0.5577, 0.8568, 0.6944], ["Sc", 0.6385, 0.4285, 0.8161], ["O", 0.8106, 0.4787, 0.7883], ["O", 0.1587, 0.1567, 0.6889], ["O", 0.1714, 0.6565, 0.8558], ["O", 0.0889, 0.005, 0.7426], ["Al", 0.4587, 0.0957, 0.6684], ["O", 0.7113, 0.2072, 0.8027], ["Al", 0.9968, 0.5473, 0.7927], ["Sc", 0.0392, 0.9647, 0.8838], ["Sc", 0.2254, 0.843, 0.8321], ["O", 0.6543, 0.8097, 0.9614], ["O", 0.8499, 0.1912, 0.6438], ["O", 0.3475, 0.1836, 0.9587], ["Sc", 0.6972, 0.0413, 0.7216], ["O", 0.9634, 0.2689, 0.9198], ["Sc", 0.3399, 0.8334, 0.9373], ["Al", 0.728, 0.5801, 0.7604], ["O", 0.835, 0.8752, 0.8698], ["Al", 0.4504, 0.0462, 0.8787], ["O", 0.6829, 0.9511, 0.8173], ["O", 0.9782, 0.8166, 0.9159], ["Al", 0.2065, 0.9616, 0.7231], ["N", 0.6681, 0.3285, 0.9561], ["O", 0.0151, 0.3213, 0.6926], ["O", 0.4955, 0.9849, 0.6455], ["Sc", 0.1942, 0.516, 0.6658], ["O", 0.5468, 0.156, 0.7549], ["N", 0.394, 0.668, 0.7437], ["Sc", 0.1503, 0.4846, 0.9366], ["O", 0.2611, 0.9083, 0.7541], ["O", 0.4255, 0.6969, 0.8028], ["Al", 0.1463, 0.9948, 0.6633], ["Al", 0.5601, 0.3343, 0.8726], ["O", 0.3389, 0.6505, 0.9605], ["O", 0.6314, 0.1779, 0.6909], ["Sc", 0.4027, 0.0704, 0.7846], ["Sc", 0.3478, 0.3317, 0.6698], ["O", 0.0174, 0.5102, 0.9617], ["Sc", 0.0037, 0.177, 0.6644], ["O", 0.9335, 0.1464, 0.7978], ["N", 0.9808, 0.9825, 0.6467], ["O", 0.1633, 0.6697, 0.9137], ["Sc", 0.8844, 0.9886, 0.8288], ["O", 0.8466, 0.5137, 0.687], ["O", 0.8289, 0.6635, 0.961], ["O", 0.7436, 0.7297, 0.6873], ["O", 0.6773, 0.4136, 0.7447], ["O", 0.1117, 0.5293, 0.7674], ["Sc", 0.8144, 0.311, 0.9011], ["Sc", 0.6518, 0.6897, 0.8731], ["Sc", 0.5021, 0.1591, 0.9369], ["Sc", 0.8705, 0.8281, 0.7211], ["N", 0.3342, 0.1411, 0.6488], ["O", 0.4941, 0.7029, 0.8538], ["O", 0.8049, 0.211, 0.7517], ["O", 0.9006, 0.7195, 0.7525], ["Sc", 0.0343, 0.673, 0.6748], ["Al", 0.7196, 0.299, 0.767], ["O", 0.4894, 0.9973, 0.961], ["Sc", 0.5095, 0.66, 0.7093], ["N", 0.1741, 0.3296, 0.9582]]}, "definitions": "The barrier for holes is the channel's valence edge less the insulator's, and that for electrons is the insulator's conduction edge less the channel's. By our own rule, the glass's valence edge passes over one filled level for every 20 anions, which in oxides usually puts it 0.2 to 0.7 eV under the highest, and with nitrogen can put it further. Its conduction edge passes over up to as many empty levels that are spread over fewer than ten atoms.", "run_times": ["r²SCAN and HSE06 on the channel's crystal (4 atoms): 11 s on 16 vCPUs (Intel Xeon).", "melt, quench and vibrations of the glass with PET-MAD, 6 runs (114 atoms): 1,691 to 1,789 s each on 4 vCPUs (AMD EPYC).", "r²SCAN relaxation of the glass in the DFT code, 6 runs (114 atoms): 129 to 417 s each on 16 vCPUs (AMD EPYC, Intel Xeon).", "levels of the glass in the DFT code, once with HSE06 and twice with dielectric-dependent PBE0, 6 runs (114 atoms): 328 to 854 s each on 16 vCPUs (Intel Xeon).", "melt and quench of the insulator on the channel with PET-MAD, 10 runs (298 atoms): 1,222 to 1,636 s each on 16 vCPUs (AMD EPYC).", "r²SCAN relaxation of the stack in the DFT code, 10 runs (388 atoms): 391 to 785 s each on 16 vCPUs (AMD EPYC, Intel Xeon)."]}